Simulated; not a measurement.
{"formula": "SnGe7Te8", "space_group": "R3m", "property": "surface energy and band edges", "of": {"face": "(1 1 -2 0)", "terminations": ["Ge4Te4, with SnGe3Te4 at 2.10 Å beneath it as cut", "SnGe3Te4, with Ge4Te4 at 2.10 Å beneath it as cut"]}, "method": {"name": "r²SCAN+rVV10 on a slab, with HSE06 for the band edges that are marked so", "program": "dft", "known_error": "In our tests on ten faces, ionisation energies were on average 0.4 eV off in HSE06 and 0.8 in r²SCAN, and up to 1.1 and 1.7 too low (MgO), and seven faces' affinities 0.3 and 0.4 eV off on average, and up to 0.9 and 1.2; the surface energy is untested."}, "notes": ["The slab's two sides differ, so its energy and stress are their means, and any pair of numbers is in the order of the terminations.", "The slab is bare and stoichiometric. A learned potential (PET-OMat) chose its cut and starting positions, from which r²SCAN+rVV10 relaxed it, with its middle held. A reconstruction may have been missed.", "The remaining notes are on the crystal's structure and ground state.", "The ground state's two gaps alone don't show whether spin–orbit coupling has inverted the bands."], "caution": "Some of these results are doubtful; see the notes after them.", "structure": {"cell": {"a": 8.415, "c": 21.837}, "sites": [["Sn", "3a", 0, 0, 0], ["Ge", "3a", 0, 0, 0.4979], ["Ge", "9b", 0.1672, 0.8328, 0.3267], ["Ge", "9b", 0.1662, 0.8338, 0.8279], ["Te", "3a", 0, 0, 0.2611], ["Te", "3a", 0, 0, 0.7614], ["Te", "9b", 0.1619, 0.8381, 0.5923], ["Te", "9b", 0.1685, 0.8315, 0.0964]], "relaxed_in": "r²SCAN+rVV10", "starting_structure": "an ordered model of a disordered alloy, made by putting other elements into a structure from the Materials Project or the Crystallography Open Database and relaxing it with the learned potential PET-OMat", "slab": {"atoms": 80, "thickness_A": 21.0, "surface_cell": {"a": 8.75, "b": 12.14, "gamma": 86.9}}}, "values": {"mean_surface_energy_J_per_m2": 0.48, "ionisation_energy_eV": [4.54, 4.48], "electron_affinity_eV": [4.17, 4.11], "ionisation_energy_hse06_eV": [4.57, 4.51], "electron_affinity_hse06_eV": [4.01, 3.96], "mean_tensile_surface_stress_averaged_over_directions_N_per_m": 0.4, "outer_atoms_move_out_from_slab_middle_A": [{"Te": 0.01, "Ge": -0.28}, {"Sn": -0.07, "Ge": -0.25, "Te": -0.05}]}, "ground_state": {"method": "r²SCAN+rVV10", "program": "dft", "energy_above_hull_meV_per_atom": 30, "magnetic_order": "none"}, "notes_on_the_results": {"notes": ["The surface stress isn't converged with thickness: a thinner slab gives 0.7 N/m.", "The cut breaks 7.5 Ge–Te (2.81 to 3.13 Å) and 1.9 Sn–Te (2.98 to 3.23 Å) bonds per nm², besides 5.7 Ge–Te (3.26 to 3.30 Å) contacts, for the two new faces together.", "The values leave out spin–orbit coupling, which takes the crystal's gap from 0.37 to 0.35 eV, and can move both band edges. If it inverts the bands, the real face may have states that cross the gap.", "Another cut of this face gives 0.45 J/m².", "The remaining notes are on the crystal's structure and ground state.", "In r²SCAN+rVV10, a gap as narrow as this crystal's is often half the real one, or less."]}, "run_times": {"this_property": ["The learned potential PET-OMat, first guess at the structure, which DFT may not use (16 atoms): 10 s on 4 vCPUs (Intel Xeon).", "The learned potential PET-OMat, screening and relaxations of candidate slabs, 5 runs (at most 128 atoms): from 44 s (1 face) to 3.5 min (13 faces) on 16 vCPUs, summing to 7.8 min.", "r²SCAN+rVV10 single point, 29 runs: from 15 s (48 atoms, 4 k-points, cell with vacuum) to 6.6 min (96 atoms, 28 k-points, cell with vacuum) on 16 vCPUs, summing to 48 min.", "r²SCAN+rVV10 single point, 6 runs: from 32 s (16 atoms, 80 k-points) to 2.8 min (32 atoms, 40 k-points) on 4 vCPUs, summing to 8.1 min.", "r²SCAN+rVV10 relaxation in a fixed cell (48 atoms, 9 k-points, cell with vacuum, 5 steps): 6 s on one H100 GPU.", "r²SCAN+rVV10 relaxation in a fixed cell, 7 runs (cell with vacuum): from 58 s (48 atoms, 9 k-points, 5 steps) to 3.3 min (80 atoms, 9 k-points, 6 steps) on 16 vCPUs (AMD EPYC), summing to 14 min.", "r²SCAN+rVV10 single point with band energies, 4 runs (80 atoms, cell with vacuum): from 4.2 min (12 k-points, bands at 17 k-points) to 5.0 min (8 k-points, bands at 15 k-points) on 16 vCPUs, summing to 18 min.", "r²SCAN+rVV10 single point with band energies (16 atoms, 50 k-points, bands at 1 k-point): 17 s on 4 vCPUs (AMD EPYC).", "HSE06 single point with band energies (16 atoms, 50 k-points, bands at 3 k-points): 63 s on 16 vCPUs (AMD EPYC).", "HSE06 single point, 4 runs (48 atoms, 4 k-points, cell with vacuum): 31 to 87 min each on 32 vCPUs (AMD EPYC), summing to 4.2 h.", "Together these used 158 vCPU-hours and 6 s of an H100.", "These runs were for 9 cuts of its faces together."]}}